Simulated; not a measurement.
{"formula": "ZnGeAs2", "space_group": "I-42d", "property": "the elastic constants, and the bulk, shear and Young's moduli", "method": {"name": "small strains, starting from the crystal as relaxed in OFR2", "program": "VASP 6.6.1", "run_in": "OFR2", "as_run": ["VASP strained the relaxed crystal, in OFR2."], "in_general": "The cell is strained slightly along each independent direction, its atoms are relaxed, and the elastic constants are read from the stresses, in the ground state's own method and magnetic order. The moduli are Hill's means for a dense polycrystal at 0 K. They say how a perfect crystal gives at first, and nothing of when it yields or breaks. Our DFT code, VASP or ABINIT gives the forces and stresses, and our own scripts fit the constants to them. Outside our DFT code they also relax the atoms, and they correct VASP's stress for its cutoff."}, "notes": ["VASP strained the relaxed crystal, in OFR2."], "values": {"bulk_modulus_in_GPa": 68, "shear_modulus_in_GPa": 42, "Young's_modulus_in_GPa": 105}, "structure": {"cell": {"a": 5.639, "c": 11.145}, "sites": [["Zn", "4a", 0, 0, 0], ["Ge", "4b", 0, 0, 0.5], ["As", "8d", 0.2494, 0.25, 0.125]], "relaxed_in": "OFR2", "starting_structure": "a measured one from the Crystallography Open Database"}, "notes_on_the_results": {"notes": ["Elastic constants in GPa (atoms relaxed under strains of about 1%, x along a and y in the plane of a and b): C₁₁ = 107, C₁₂ = 49.6, C₁₃ = 47.9, C₃₃ = 103, C₄₄ = 55.2, C₆₆ = 54.3.", "A polycrystal, by Hill's mean: bulk modulus 67.6 GPa, shear modulus 42.3 GPa, Young's modulus 105 GPa, Poisson's ratio 0.24."]}, "run_times": {"this_calculation": ["The learned potential PET-OMat, finite-difference Hessian to precondition DFT's relaxation, 4 runs (8 atoms): 8 to 10 s each on 4 vCPUs (AMD EPYC), summing to 37 s.", "VASP, OFR2 relaxation in a fixed cell for the elastic constants, 4 runs (8 atoms, 12×12×12 k-mesh, 3 steps): 9.4 to 32 min each on 32 vCPUs, summing to 80 min.", "Together these used 43 vCPU-hours."]}}